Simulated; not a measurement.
{"formula": "LaTa3O9", "space_group": "Pnma", "property": "point defect", "of": {"defect": "La vacancy"}, "method": {"name": "r²SCAN supercell at one k-point, searched from several starting structures in PBEsol, corrected for its size, and set against HSE06's band edges", "program": "VASP 6.6.1, with our DFT code for the band edges and the permittivity, and pydefect 0.10.1 for the correction", "known_error": "This sort of defect wasn't checked systematically, but donors' levels deeper than 0.1 eV were 0.4 eV from measured ones on average, and anion vacancies' 0.6 eV; formation energies were 0.5 eV off for Schottky and Frenkel pairs, nearly all in halides, and a like calculation of neutral oxygen vacancies was 0.8 eV off."}, "notes": ["Charges from +3 to −3 were calculated, in a supercell of 104 atoms whose images lie 10.1 Å apart. There, at one mean-value k-point, away from Γ, VASP relaxed 56 defect structures with PBEsol, and then, with r²SCAN, the best at each charge that the defect held. A relaxation stops, often at its first step in the second functional, once it is predicted to gain under 4 meV more in the first or 8 meV in the second, and that gain is counted. One that runs out of steps may have up to 50 meV left. The size correction (after Kumagai and Oba) uses a static permittivity taken as 30 to over 200 by axis. In our DFT code's perturbation theory with r²SCAN a polar vibration is too near zero in frequency to fix the permittivity, and that vibration is taken as real and very soft.", "At a charge of −1 or above, the vacancy's holes can bond the anions around it in many ways. So further starting structures brought those anions together, or moved one towards the empty site. The most promising new structures, if any, were also relaxed in r²SCAN, and count where it finds them clearly lower. A still lower one isn't ruled out.", "Only the nearest neighbours are listed, so longer bonds may be left out. In such a compound of Ta, HSE06's gap may be too wide as well as too narrow, and the levels' depths err with it. The edges' error also passes into the formation energies of charged states, and of those with a shallow or localised carrier.", "The remaining notes are on the crystal's structure and ground state.", "In a wide-gap oxide of Ti, V, Nb, Ta, Mo or W, the gap in r²SCAN is typically 0 to 15% below the measured edge of absorption, by our tests."], "caution": "Some of these results are doubtful; see the notes after them.", "values": {"host_band_gap_eV": 4.29, "stable_charges": null, "transition_levels": [{"charges": "+3/+2", "above_valence_band_eV": null, "below_conduction_band_eV": null}, {"charges": "+2/+1", "above_valence_band_eV": null, "below_conduction_band_eV": null}, {"charges": "+1/-1", "above_valence_band_eV": 1.08, "below_conduction_band_eV": 3.21}, {"charges": "-1/-3", "above_valence_band_eV": 1.09, "below_conduction_band_eV": 3.2}], "formation_energy_with_fermi_level_at_valence_band_top_eV": {"+3": 3.33, "+2": null, "+1": 4.07, "0": 5.52, "-1": 6.24, "-3": 8.43}, "formation_energy_with_fermi_level_in_mid_gap_eV": 1.98, "growth_for_these_energies": {"favours_the_defect": "most", "chemical_potentials_from_elements_at_0_K_eV": {"La": -8.62}, "in_equilibrium_with": ["O₂ gas at 1000 K and 1 bar", "solid LaTa₇O₁₉ from the Materials Project"]}, "opposite_growth": {"chemical_potentials_from_elements_at_0_K_eV": {"La": -3.59}, "in_equilibrium_with": ["elemental Ta", "solid LaTaO₄ from the Materials Project"], "adds_to_formation_energy_eV": 5.02}}, "structure": {"cell": {"a": 6.589, "b": 7.685, "c": 12.528}, "sites": [["La", "4c", 0.0486, 0.25, 0.5231], ["Ta", "4a", 0, 0, 0], ["Ta", "8d", 0.2188, 0.0022, 0.2836], ["O", "4c", 0.1918, 0.25, 0.3186], ["O", "4c", 0.2938, 0.25, 0.7959], ["O", "4c", 0.4364, 0.25, 0.5204], ["O", "8d", 0.0271, 0.0327, 0.1565], ["O", "8d", 0.0899, 0.017, 0.6657], ["O", "8d", 0.2165, 0.5278, 0.4568]], "relaxed_in": "r²SCAN", "starting_structure": "a measured one from the Crystallography Open Database"}, "ground_state": {"method": "r²SCAN", "program": "our DFT code", "energy_above_hull_meV_per_atom": 0, "magnetic_order": "none"}, "notes_on_the_results": {"notes": ["Aligned by the mean electrostatic potential, HSE06's valence-band top lies 0.69 eV below r²SCAN's, and its conduction-band bottom 0.33 eV above r²SCAN's, whose gap is 3.28 eV with the supercell's settings. These values leave out spin–orbit coupling, which narrows the ground state's gap by 0.03 eV. Unless it is said below, a deep level stays put while those edges move, so its depth changes by that edge's shift.", "The level (+2/+1) isn't settled: at a charge of +2, its electron might trap itself in so polar a crystal, and no distortion that would trap it was calculated. Whatever that state's energy, the charges +3 and +1 cross 0.37 eV above the valence-band top and 3.92 eV below the conduction-band bottom. The charge of +1 may not be stable at all, since the state at a charge of +2 may lie lower. The level (+1/−1) takes more than one electron at once (negative U), and there the charge 0 lies 0.36 eV higher. The level (−1/−3) takes more than one electron at once (negative U), and there the charge −2 lies 0.12 eV higher with its hole self-trapped (and its self-interaction taken out).", "At a charge of −3, its 9 nearest O (at first 2.46 to 2.82 Å away) move by up to 0.4 Å outwards. At a charge of −1, one O atom nearby moves 1.0 Å, and then has 1 O at 1.48 Å, while one other O atom moves 0.6 Å. At a charge of +1, one O atom nearby moves 1.5 Å, and then has 2 O at 1.45 to 1.48 Å, while one other O atom moves 0.9 Å towards the site. At a charge of +3, one O atom nearby moves 2.0 Å towards the site, and then has 2 O at 1.47 to 1.50 Å, and 5 atoms have between them formed 3 O–O bonds of 1.46 to 1.50 Å.", "At a charge of +1 the defect can capture an electron from the conduction-band bottom, which frees 2.85 eV. Its luminescence isn't settled, since with the atoms held the charge of 0 didn't stay on the defect, so these numbers are only for information. The atoms then move, by 7.3 amu^½ Å in mass-weighted distance, and give 2.90 eV to phonons, which is more than that, so it gives off no light. Of that relaxation, 0.21 eV is the correction for the cell's size, mostly for the ions' polarisation beyond it. The motion and its forces are only those within the cell. By the forces that set off that motion, the phonons' mean energy is 18 meV, and so the Huang–Rhys factor is 165. The two states' parabolas cross 0.00 eV up, which is the classical barrier to capture without light. Any error in HSE06's gap passes into these energies. This capture is at the level (+1/0), 1.45 eV above the valence-band top and 2.85 eV below the conduction-band bottom. That isn't among the levels above, since the state at a charge of 0 misses being stable by 0.36 eV where it comes nearest. In that state, with one unpaired electron and 76% of the atoms' spin on two O, one O atom nearby moves 1.3 Å, and then has 1 O at 1.38 Å.", "These further numbers aren't settled. A state at a charge of +2 isn't counted, since this method can't put a further, loosely held hole on the same footing as the trapped first one. If it is counted, then by r²SCAN's own states, at +3, +2, +1, 0, −1, −2 and −3, without the trapped one, (+3/+2) lies 0.19 eV inside the valence band, and (+2/+1) lies 0.93 eV above the valence-band top.", "There is only a bound on the energy at a charge of +2, so the levels on either side aren't settled. With the Fermi level at the valence-band top, Ta on La's site and a distant vacancy of Ta together cost 0.7 eV less, so there this vacancy may turn into such a pair.", "These numbers aren't settled, and are only for information. The charges that came out stable are +3, +1, −1 and −3. With the Fermi level at the valence-band top, the formation energy came out at 7.60 eV or less at a charge of +2. A bound isn't a run's energy, but that of the next charge with a weakly bound carrier added. Counted from the valence-band top, the runs put the level (+3/+1) at 0.37 eV.", "With the Fermi level at the valence-band top, the formation energy is 7.46 eV at a charge of −2. By these runs that charge is never stable.", "O₂ is taken as no richer than at 1000 K and 1 bar, and all else is at 0 K. With the Fermi level less than 1.49 eV below the conduction-band bottom its energy is below zero, so it would form until it had pushed the Fermi level back.", "Another form of this crystal is 4 meV per atom lower, so this one may be unstable to a distortion that this supercell can't hold."]}, "run_times": {"this_property": ["Our DFT code, r²SCAN single point (52 atoms, 18 k-points): 13 s on 16 vCPUs (AMD EPYC).", "Our DFT code, HSE06 single point (52 atoms, 8 k-points): 3.9 min on 16 vCPUs (AMD EPYC).", "Our DFT code, r²SCAN single point with band energies (52 atoms, 32 k-points, bands at 4 k-points): 14 s on 16 vCPUs (AMD EPYC).", "Our DFT code, r²SCAN DFPT Γ-point phonons, permittivity and Born charges with their ground state (52 atoms, 18 k-points, further k-points of its own for the field's response): 5.3 min on 16 vCPUs (AMD EPYC).", "Our DFT code, r²SCAN DFPT Γ-point phonons with their ground state (52 atoms, 72 k-points): 11 min on 16 vCPUs (AMD EPYC).", "pydefect, finite-size charge corrections, 70 runs: 2 to 11 s each on 4 vCPUs, summing to 3.9 min.", "Its runs, timed or not, include those on the perfect crystal, and any on an element, but not those behind its hull of competing phases."]}}